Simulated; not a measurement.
{"formula": "Sc2Ti4Ga3C3", "space_group": "C2/c", "property": "relaxed structure and formation energy", "method": {"name": "r²SCAN", "program": "dft", "known_error": "On alloys and other crystals with few anions or none in our tests, it missed measured formation enthalpies by 0.05 eV per atom and volumes by 1.5% on average. Its competing phases and elements may have used any of our builds. Put on one zero, their energies agreed within 0.13 meV per atom in nine of ten, but about one magnetic run in fifty ended in another state."}, "notes": ["A learned potential took the relaxation's first steps, and DFT finished it. No distortion of lower symmetry was looked for, except any that an order of spins or orbitals brings, so the crystal may be unstable against one.", "The hull is built from a list of measured and predicted phases of these elements, in the same method. Most of those were relaxed by a learned potential and then loosely by DFT, which in a few left the potential's cell as it was.", "In our tests the cohesive energies of 22 transition metals missed by 0.4 eV per atom on average, and a compound carries its elements' errors in proportion.", "The states at the Fermi level are averaged over about 0.1 eV.", "A label such as Ti1 counts that element's sites, in the structure's order.", "Our list of phases has no other structure of this formula, so none was compared."], "structure": {"cell": {"a": 9.399, "b": 5.43, "c": 13.879, "beta": 103.33}, "sites": [["Sc", "8f", 0.0458, 0.0815, 0.8953], ["Ti", "8f", 0.1102, 0.4104, 0.0806], ["Ti", "8f", 0.2258, 0.4191, 0.4194], ["Ga", "4e", 0, 0.4554, 0.25], ["Ga", "8f", 0.2297, 0.1448, 0.2506], ["C", "4c", 0.25, 0.25, 0], ["C", "8f", 0.0855, 0.2564, 0.5001]], "relaxed_in": "r²SCAN", "before_relaxation": {"source": "a calculated one from the Open Quantum Materials Database", "space_group": "C2/c", "cell": {"a": 9.434, "b": 5.448, "c": 13.934, "beta": 103.26}, "sites": [["Sc", "8f", 0.0463, 0.081, 0.8959], ["Ti", "8f", 0.11, 0.4109, 0.0802], ["Ti", "8f", 0.226, 0.419, 0.4198], ["Ga", "4e", 0, 0.457, 0.25], ["Ga", "8f", 0.2288, 0.1442, 0.2504], ["C", "4c", 0.25, 0.25, 0], ["C", "8f", 0.085, 0.255, 0.5002]]}}, "values": {"formation_energy_eV_per_atom": -0.838, "energy_above_hull_meV_per_atom": 18, "cohesive_energy_eV_per_atom": 5.68, "band_gap_eV": 0.0, "states_at_fermi_level_per_eV_per_atom": 0.33, "unenhanced_sommerfeld_coefficient_mJ_per_K2_per_mol_of_atoms": 0.79, "density_g_per_cm3": 5.07, "volume_Å3_per_atom": 14.36, "magnetic_order": "none", "dimensions_of_bonding": 3, "is_polar": false, "nearest_neighbours_Å": {"Ti–C": 2.09, "Sc–C": 2.31, "Ga–Ga": 2.74}, "neighbours": {"Sc": "3 C (2 at 2.31 and 1 at 2.32 Å), 8 Ti at 3.07 to 3.18 Å, 6 Ga at 3.15 to 3.57 Å and 1 Sc at 3.34 Å", "Ti1 and Ti2": "3 C at 2.09 to 2.11 Å, 3 Ga at 2.77 to 2.79 Å, 5 Ti at 2.85 to 3.16 Å and 4 Sc at 3.07 to 3.18 Å", "Ga1 and Ga2": "4 Ga at 2.74 Å, 4 Ti at 2.77 to 2.79 Å and 4 Sc at 3.15 to 3.57 Å", "C1 and C2": "4 Ti at 2.09 to 2.11 Å and 2 Sc at 2.31 to 2.32 Å [CTi₄Sc₂ octahedron, angles 85 to 98°]"}, "lowest_mixture_of_other_formulas": [{"formula": "Ti3GaC2", "space_group": "P6_3/mmc", "share_of_atoms": 0.667, "formation_energy_eV_per_atom": -0.925, "structure_is_by_analogy": true}, {"formula": "Sc3GaC", "space_group": "Pm-3m", "share_of_atoms": 0.139, "formation_energy_eV_per_atom": -0.786, "structure_is_from": "the Materials Project"}, {"formula": "Sc3Ga5", "space_group": "Pnma", "share_of_atoms": 0.111, "formation_energy_eV_per_atom": -0.655, "structure_is_from": "the Materials Project"}, {"formula": "ScGa", "space_group": "Cmcm", "share_of_atoms": 0.083, "formation_energy_eV_per_atom": -0.683, "structure_is_from": "the Materials Project"}], "energy_above_that_mixture_meV_per_atom": 18}, "notes_on_the_results": {"notes": ["Through its 3 C, Sc shares edges with 1 Sc and 2 Ti, and corners with 1 Sc (Sc–C–Sc 180°) and 8 Ti. Through its 3 C, each Ti shares edges with 1 Sc and 2 Ti, and corners with 4 Sc and 5 Ti (Ti–C–Ti 94 to 180°). That count leaves out Ga.", "The formation energy is relative to hcp Sc (ferromagnetic in r²SCAN, unlike the real metal; the moments lower that metal by about 40 meV per Sc atom), ω-Ti (lower in r²SCAN than its usual form), α-Ga and graphite.", "No lower state came from starting with parallel spins."]}, "run_times": {"relaxation_and_ground_state": ["The learned potential PET-MAD, first guess at the structure, which DFT may not use (24 atoms): 16 s on 4 vCPUs (AMD EPYC).", "r²SCAN single point (24 atoms, 30 k-points, spin-polarised): 19 s on 4 vCPUs (AMD EPYC).", "r²SCAN single point, 4 runs (24 atoms): from 14 s (96 k-points, light settings) to 37 s (300 k-points) on 16 vCPUs, summing to 83 s.", "r²SCAN relaxation (24 atoms, 120 k-points, 6 steps): 16 s on 16 vCPUs (AMD EPYC).", "r²SCAN single point with band energies (24 atoms, 144 k-points, bands at 164 k-points): 22 s on 16 vCPUs (AMD EPYC).", "Together these used 35 vCPU-minutes."]}}